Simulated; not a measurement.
{"formula": "SrMgB2O5", "space_group": "P2_1/c", "property": "point defect", "of": {"defect": "Sr vacancy"}, "method": {"name": "r²SCAN supercell at one k-point, searched from several starting structures in PBEsol, corrected for its size, and set against HSE06's band edges", "program": "VASP 6.6.1, with our DFT code for the band edges and the permittivity, and pydefect 0.10.1 for the correction", "known_error": "This sort of defect wasn't checked systematically, but donors' levels deeper than 0.1 eV were 0.4 eV from measured ones on average, and anion vacancies' 0.6 eV, and localised holes were up to 0.8 eV too deep; formation energies were 0.5 eV off for Schottky and Frenkel pairs, nearly all in halides, and a like calculation of neutral oxygen vacancies was 0.8 eV off."}, "notes": ["Charges from +2 to −2 were calculated, in a supercell of 144 atoms whose images lie 12.4 Å apart. There, at one mean-value k-point, away from Γ, VASP relaxed 60 defect structures with PBEsol, and then, with r²SCAN, the best at each charge that the defect held. A relaxation stops, often at its first step in the second functional, once it is predicted to gain under 4 meV more in the first or 8 meV in the second, and that gain is counted. One that runs out of steps may have up to 50 meV left. The size correction (after Kumagai and Oba) uses a static permittivity of 6.9 to 9.0 by axis.", "The remaining notes are on the crystal's structure and ground state.", "The gap in r²SCAN is typically 20 to 30% too narrow, by our tests."], "caution": "Some of these results are doubtful; see the notes after them.", "values": {"host_band_gap_eV": 6.62, "stable_charges": [0, -1, -2], "further_charges_may_be_stable": true, "transition_levels": [{"charges": "0/-1", "above_valence_band_eV": null, "below_conduction_band_eV": null}, {"charges": "-1/-2", "above_valence_band_eV": 2.42, "below_conduction_band_eV": 4.2, "kind": "hole localised at the defect"}], "formation_energy_with_fermi_level_at_valence_band_top_eV": {"0": null, "-1": 5.34, "-2": 7.76}, "formation_energy_with_fermi_level_in_mid_gap_eV": 1.14, "growth_for_these_energies": {"favours_the_defect": "most", "chemical_potentials_from_elements_at_0_K_eV": {"Sr": -5.93}, "in_equilibrium_with": ["O₂ gas at 1000 K and 1 bar", "solid Mg₂B₂O₅ from the Materials Project", "solid SrB₄O₇ from the Materials Project", "solid Sr₂Mg(BO₃)₂ from the Materials Project"]}, "opposite_growth": {"chemical_potentials_from_elements_at_0_K_eV": {"Sr": -2.67}, "in_equilibrium_with": ["solid Mg₂B₂O₅ from the Materials Project", "solid SrB₄O₇ from the Materials Project", "solid Sr₂Mg(BO₃)₂ from the Materials Project", "solid SrB₆ from the Materials Project"], "adds_to_formation_energy_eV": 3.26}, "unpaired_electrons": {"-1": 1, "-2": 0}, "capture_of_a_carrier": {"charge_before": -1, "captures": "electron", "zero_phonon_line_eV": 4.2, "relaxation_energy_eV": 1.34, "mean_phonon_energy_meV": 92, "huang_rhys_factor": 14.6, "classical_barrier_to_nonradiative_capture_eV": 1.52, "emission_peak_if_radiative_eV": 2.86, "emission_width_at_300_K_eV": 0.85}}, "structure": {"cell": {"a": 6.466, "b": 5.333, "c": 12.036, "beta": 102.59}, "sites": [["Sr", "4e", 0.1852, 0.1097, 0.1905], ["Mg", "4e", 0.347, 0.5857, 0.3945], ["B", "4e", 0.183, 0.0904, 0.4325], ["B", "4e", 0.3558, 0.6334, 0.1172], ["O", "4e", 0.1281, 0.1817, 0.8845], ["O", "4e", 0.1514, 0.6226, 0.8699], ["O", "4e", 0.2849, 0.082, 0.5493], ["O", "4e", 0.3774, 0.6036, 0.2303], ["O", "4e", 0.3978, 0.6493, 0.5666]], "relaxed_in": "r²SCAN", "starting_structure": "a calculated one from the Materials Project"}, "ground_state": {"method": "r²SCAN", "program": "our DFT code", "energy_above_hull_meV_per_atom": 0, "magnetic_order": "none"}, "notes_on_the_results": {"notes": ["Aligned by the mean electrostatic potential, HSE06's valence-band top lies 0.85 eV below r²SCAN's, and its conduction-band bottom 0.26 eV above r²SCAN's, whose gap is 5.51 eV with the supercell's settings. Unless it is said below, a deep level stays put while those edges move, so its depth changes by that edge's shift.", "The level (0/−1) isn't given: a further hole may well be held like the one before it, but this method can't show how deeply. At the level (−1/−2) the hole is localised on a single O (one with 1 B, 1 Mg and 1 Sr neighbours). Its energy is taken from the orbital that it empties, in the distorted cell with that orbital filled, since r²SCAN would spread it out, and moves with the valence-band top from r²SCAN to HSE06. It isn't known whether the defect can turn positive.", "At a charge of −2, its 9 nearest O (at first 2.54 to 2.97 Å away) move by up to 0.4 Å outwards, and its 2 nearest B (at first 2.92 to 2.98 Å away) move about 0.05 Å outwards. At a charge of −1 the defect has the localised hole. 74% of its orbital is on one O, with 16% on another O nearby. The first O's bond to B, of 1.34 Å, lengthens by 0.04 Å, its bond to Mg, of 1.97 Å, lengthens by 0.09 Å, and its bond to Sr, of 2.47 Å, lengthens by 0.27 Å.", "At a charge of 0 it or the atoms near it can rearrange, but the best such structure that was found misses being stable by 0.34 eV where it comes nearest: its 9 nearest O (at first 2.54 to 2.97 Å away) move by up to 0.3 Å outwards and 0.5 Å inwards, and its 2 nearest B (at first 2.92 to 2.98 Å away) move by under 0.05 Å on average, and two O have formed a bond of 1.52 Å.", "At a charge of −1 the defect can capture an electron from the conduction-band bottom, which frees 4.20 eV. The atoms then move, by 3.0 amu^½ Å in mass-weighted distance, and give 1.34 eV to phonons, so the emission peaks at 2.86 eV. Of that relaxation, 0.37 eV is the correction for the cell's size, mostly for the ions' polarisation beyond it. The motion and its forces are only those within the cell. By the forces that set off that motion, the phonons' mean energy is 92 meV, and so the Huang–Rhys factor is 15. That makes the band 0.83 eV wide at half its height in the cold, and 0.85 eV at 300 K. The two states' parabolas cross 1.5 eV up, which is the classical barrier to capture without light. Any error in HSE06's gap passes into these energies. Stiff modes rule the phonons' mean energy, so the Huang–Rhys factor is a lower bound. The electron is taken from its band's edge, though by this method it first traps itself in this crystal, by 0.75 eV, which would lower the zero-phonon line by as much. In our tests in GaN, this method's emission peaks were 0.15 to 0.9 eV too low.", "At a charge of +2 and 0 at least one starting structure didn't settle, or rearranged the whole cell, and is left out. At a charge of 0 or above, the vacancy's holes can bond the anions around it in many ways. So further starting structures brought those anions together, or moved one towards the empty site. The most promising new structures, if any, were also relaxed in r²SCAN, and count where it finds them clearly lower. A still lower one isn't ruled out.", "These further numbers aren't settled. States at a charge of +2 and +1 aren't counted, since this method can't put a further, loosely held hole on the same footing as the trapped first one. If they are counted, then by r²SCAN's own states, at +2, +1, 0, −1 and −2, without the trapped one, (+2/+1) lies 0.01 eV above the valence-band top, (+1/0) lies 0.07 eV above the valence-band top and (0/−1) lies 0.67 eV above the valence-band top. A carrier in a wide orbital is counted from its band edge there, and moves with it from r²SCAN to HSE06. The energy of so spread a hole depends on the cell. At its one k-point, the perfect crystal's highest filled level lies 0.01 eV below the valence-band top.", "By this method a hole also traps itself in the perfect crystal, by 1.12 eV, so no more than the rest of its depth binds it to the defect.", "These numbers aren't settled, and are only for information. With the Fermi level at the valence-band top, the formation energy came out at 5.09 eV or less at a charge of 0. A bound isn't a run's energy, but that of the next charge with a weakly bound carrier added.", "O₂ is taken as no richer than at 1000 K and 1 bar, and all else is at 0 K. With the Fermi level less than 2.74 eV below the conduction-band bottom its energy is below zero, so it would form until it had pushed the Fermi level back.", "HSE06 often makes so wide a gap too narrow, by a few tenths of an eV or, in the widest, by over 2 eV, so levels may lie further from one edge or both than is given, and one just inside the true gap may be missed. The edges' error also passes into the formation energies of charged states, and of those with a shallow or localised carrier."]}, "run_times": {"this_property": ["Our DFT code, r²SCAN single point (36 atoms, 24 k-points): 11 s on 4 vCPUs (AMD EPYC).", "Our DFT code, HSE06 single point with band energies (36 atoms, 12 k-points, bands at 2 k-points): 89 s on 16 vCPUs (AMD EPYC).", "Our DFT code, r²SCAN single point with band energies (36 atoms, 60 k-points, bands at 4 k-points): 10 s on 16 vCPUs (AMD EPYC).", "Our DFT code, r²SCAN DFPT Γ-point phonons, permittivity and Born charges with their ground state (36 atoms, 24 k-points, further k-points of its own for the field's response): 1.8 min on 16 vCPUs (AMD EPYC).", "pydefect, finite-size charge corrections, 48 runs: 2 to 4 s each on 4 vCPUs, summing to 2.2 min.", "Its runs, timed or not, include those on the perfect crystal, and any on an element, but not those behind its hull of competing phases."]}}